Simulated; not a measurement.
{"formula": "ScPd4Ga3", "space_group": "R-3m", "property": "orbital make-up of the electronic states", "method": {"name": "r²SCAN, with Löwdin's projections of the states", "program": "our DFT code", "known_error": "In our tests on 61 crystals, our DFT code and VASP agreed within 0.05 eV on a centre and 1 point on a share nine times in ten, but another choice of orbitals often changes a share by 10 to 60% of itself, and typically moves a centre by 0.1 eV, or by 0.3 for an early metal's d and 0.7 for a metal's p."}, "notes": ["Our DFT code projects the states on free atoms' orbitals, made orthogonal by Löwdin's method, and our own script averages over energy, so counts and shares are approximate.", "A shell's centre is the mean energy of the middle 80% of its filled states, over all its element's atoms, and its marks are the means around their 10% and 90% points. Its count includes its share of the bonds, so a formally empty shell has one too.", "Energies are from the Fermi level, and states are counted down to −12 eV, or −17 for Sc 3d, Ga 4s and Ga 4p. A shell may have gaps between its marks, so its centre is a mean and needn't be a level. Weight in a distant band can pull a mark far out, and the centre too.", "Densities of states are of both spins, and are converged to about 5%, except beside narrow peaks and in dips. Those at the Fermi level are averaged over about 0.1 eV, so beside a steep edge they take in its tail.", "The rest of the states lies in shells that aren't named, such as most elements' outer s, or in no orbital, as between the atoms. Most metals' empty p shells aren't projected on, so their neighbours' counts and shares take in part of that weight.", "The d shell of Sc is wide enough to take in part of the neighbours' states, so its weight in the filled states and at the Fermi level can be too high."], "values": {"filled_shells": {"Sc 3d": {"electrons_per_atom": 1.7, "centre_eV": -2.96, "lower_mark_eV": -6.2, "upper_mark_eV": -0.4}, "Pd 4d": {"electrons_per_atom": 9.3, "centre_eV": -3.76, "lower_mark_eV": -5.4, "upper_mark_eV": -2.2}, "Ga 4s": {"electrons_per_atom": 1.1, "centre_eV": -7.41, "lower_mark_eV": -9.4, "upper_mark_eV": -2.2}, "Ga 4p": {"electrons_per_atom": 2.2, "centre_eV": -3.81, "lower_mark_eV": -7.3, "upper_mark_eV": -0.7}}, "states_at_the_fermi_level_per_eV_per_atom": 0.38, "mean_states_per_eV_per_atom_in_ranges_from_the_fermi_level": {"−1.5 to 0 eV": 0.4, "−0.3 to 0 eV": 0.35, "0 to 0.3 eV": 0.41, "0 to 1.5 eV": 0.44}, "shares_at_the_fermi_level_percent": {"Ga 4p": 33, "Pd 4d": 29, "Sc 3d": 19, "Ga 4s": 8, "the rest": 10}, "states_at_the_fermi_level_per_eV_per_atom_of_its_element": {"Sc 3d": 0.58, "Pd 4d": 0.22, "Ga 4s": 0.083, "Ga 4p": 0.34}}, "structure": {"cell": {"a": 4.432, "c": 21.534}, "sites": [["Sc", "3a", 0, 0, 0], ["Pd", "6c", 0, 0, 0.1298], ["Pd", "6c", 0, 0, 0.3845], ["Ga", "3b", 0, 0, 0.5], ["Ga", "6c", 0, 0, 0.2553]], "relaxed_in": "r²SCAN", "starting_structure": "a calculated one from the Alexandria database"}, "ground_state": {"method": "r²SCAN", "program": "our DFT code", "energy_above_hull_meV_per_atom": 55, "magnetic_order": "none"}, "notes_on_the_results": {"notes": ["Within 1.5 eV of the Fermi level the density of states, per eV and atom and averaged over about 0.1 eV, is highest (0.68) at −1.00 eV. It stays above half of that from −1.23 to −0.43 eV. Within 1.5 eV of the Fermi level it is lowest (0.18) at the lower end of that range."]}, "run_times": {"this_property": ["Our DFT code, r²SCAN single point with density of states (8 atoms, 9×9×9 k-mesh, 17×17×17 k-mesh for the density of states): 14 s on 16 vCPUs (AMD EPYC)."]}}